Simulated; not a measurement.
{"formula": "C4H6O7Sr", "space_group": "P2_1", "property": "refractive index and optical absorption", "method": {"name": "r²SCAN+rVV10 by independent particles, moved to HSE06's gap, without excitons, local fields, phonons or spin–orbit coupling", "program": "dft", "known_error": "In our tests on 54 crystals with direct gaps over 1.2 eV, it missed the refractive index measured below the gap by 3% on average, while Abbe numbers were about a quarter too high, and absorption near the edge was often only half the measured."}, "notes": ["The onsets share the error of HSE06's gap. In our tests on 19 crystals other than halides to which it gave over 6 eV, HSE06 missed the measured gap, mostly an edge of absorption, by 0.65 eV on average, and was usually too narrow.", "Coordinates of k are in the reciprocal axes of the conventional cell.", "The remaining notes are on the crystal's structure and ground state.", "The gap in r²SCAN+rVV10 is typically 20 to 30% too narrow, by our tests."], "caution": "The crystal's structure or ground state is in some doubt; see the notes after the results.", "values": {"refractive_index_at_long_wavelengths": 1.58, "electronic_permittivity": 2.5, "refractive_index_at_589_nm": 1.59, "refractive_index_at_589_nm_by_polarisation": {"at 25° from c": 1.59, "at 17° from a": 1.59, "along b": 1.6}, "birefringence_at_long_wavelengths": 0.016, "birefringence_at_589_nm": 0.016, "abbe_number": 65, "onset_of_direct_absorption_at_1_per_μm_eV": 6.71, "onset_above_band_gap_eV": 0.19, "onset_of_direct_absorption_at_10_per_μm_eV": 6.95, "direct_absorption_at_589_nm_per_μm": 0, "efficiency_of_an_ideal_solar_cell_0.5_μm_thick_by_direct_absorption_percent": 0.0}, "structure": {"cell": {"a": 6.537, "b": 7.041, "c": 7.748, "beta": 98.17}, "sites": [["Sr", "2a", 0.1062, -0.0011, 0.105], ["H", "2a", 0.0925, 0.1452, 0.4608], ["H", "2a", 0.2144, 0.7451, 0.5362], ["H", "2a", 0.3578, 0.1602, 0.8221], ["H", "2a", 0.3786, 0.2106, 0.4096], ["H", "2a", 0.438, 0.5292, 0.4045], ["H", "2a", 0.5049, 0.0348, 0.9515], ["C", "2a", 0.1465, 0.4929, 0.2514], ["C", "2a", 0.2066, 0.5937, 0.5674], ["C", "2a", 0.2865, 0.4753, 0.4263], ["C", "2a", 0.3512, 0.5556, 0.7373], ["O", "2a", 0.0011, 0.5399, 0.5819], ["O", "2a", 0.0781, 0.344, 0.1744], ["O", "2a", 0.1106, 0.6571, 0.1895], ["O", "2a", 0.2788, 0.4987, 0.8693], ["O", "2a", 0.3043, 0.2867, 0.49], ["O", "2a", 0.3698, 0.0371, 0.8778], ["O", "2a", 0.4583, 0.0803, 0.2676]], "relaxed_in": "r²SCAN+rVV10", "starting_structure": "a measured one from the Crystallography Open Database"}, "ground_state": {"method": "r²SCAN+rVV10", "program": "dft", "energy_above_hull_meV_per_atom": 120, "magnetic_order": "none"}, "notes_on_the_results": {"notes": ["Every transition is moved up by 1.33 eV, which makes the least direct gap 6.56 eV, as in HSE06. The band gap in HSE06 is 6.52 eV, and without phonons nothing is absorbed between the two.", "The transition across r²SCAN+rVV10's least direct gap, at the zone-boundary point k = (0.5, 0, 0), is weak: its Kane energy 2|p|²/m is 0.02 eV, as a mean over polarisations. The first transition at that point whose mean Kane energy is 1 eV or more lies 1.30 eV higher.", "Some polarisation reaches 1 per μm at 6.67 eV, and at 6.82 eV all of them do, a spread of 0.14 eV. The first polarisation lies at 27° from c and the last along b, 90° apart.", "Up to 14 eV, the mean ε₂, smoothed, has 5 peaks, of which the lowest in energy and the most prominent are 0.46 at 7.0 eV, 1.9 at 7.8 eV, 2.0 at 8.5 eV and 2.1 at 11.8 eV.", "The remaining notes are on the crystal's structure and ground state.", "Learned potentials relaxed some other structures of this formula and put them higher, and DFT didn't calculate them, so one may still be lower."]}, "run_times": {"this_property": ["HSE06 single point with band energies (36 atoms, 3×3×3 k-mesh, bands at 9 k-points): 39 s on 16 vCPUs (AMD EPYC).", "r²SCAN+rVV10 single point with independent-particle optics, 2 runs (36 atoms, 48 k-points): 23 s (1 k-point for the optics, 69 empty bands) and 3.2 min (97 empty bands) on 16 vCPUs (AMD EPYC).", "Together these used 68 vCPU-minutes."]}}